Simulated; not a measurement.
{"material": "ZrO2 with Sr on 6.25% of the cation sites and compensating vacancies on 3.12% of the O sites, as a (111) film at 0% biaxial strain", "series": ["ZrO2 with n Sr on cation sites and n anion vacancies, in a cell of 32 formula units, as a (111) film at 0% strain: the number n changes", "Fluorite oxides with 2 Sr on cation sites and 2 anion vacancies, in a cell of 32 formula units, as a (111) film at 0% strain: the host changes", "ZrO2 with 2 X on cation sites and 2 anion vacancies, in a cell of 32 formula units, as a (111) film at 0% strain: the element X changes", "ZrO2 with 2 Sr on cation sites and 2 anion vacancies, in a cell of 32 formula units, as a (111) film: the strain changes"], "method": "Plane-wave PAW DFT in our DFT code, with static nuclei, in a neutral periodic cell of 32 formula units, Zr30Sr2O62. Structures were searched with the learned potential PET-MAD, which also proposed the steps, and relaxed on r²SCAN+rVV10's forces at the k-point (¼, ¼, ¼). Values in r²SCAN, PBEsol and LDA are each relaxed again in that functional, on its own lattice, and HSE06's are single points on the r²SCAN+rVV10 structures. Energies, gaps and charges are taken on four k-points that include Γ, after a search for lower electronic states, which also tries spin in the main method, and in the others if the gap is narrow. A gap is between the last filled and the first empty level there, a defect's included. The smooth cutoff is centred at 570 eV, or 510 eV in HSE06. The film is a bulk cell with no surfaces, whose plane is held at this strain from the same composition's stress-free polar phase (positive is tensile). It can stretch and shear out of that plane. The polar phase's long axis is a, its polar and spacer layers alternate along b, and its polar axis is c. Space groups are those of the pure oxides. The starting state was tested for a plateau by relaxing its atoms further, towards 0.001 eV/Å, and then its cell if they moved, and any fall of over 0.5 meV per formula unit was kept. The reversed states and any minimum on a route weren't tested so. The cations are in one fixed quasi-random arrangement. Coordinations are Hoppe's effective ones, with their weighted bond lengths. The dopants' and vacancies' sites aren't searched again in the reversed state, so it can differ in energy. Uniform reversal is a climbing elastic band on which the rows of anions along c are held in step, as is the ions' net shift along a and b. The atoms are otherwise free. A barrier is its top over the starting state. That top wasn't tested for a second unstable direction, so a lower way may lie beside it. The polarisation is half the charge that a reversal moves along c, by Berry phases. Those phases, and the images' and the reversed state's energies, are at (¼, ¼, ¼). The steepest slope is the field along c at which the band's own path would run downhill throughout. Nothing is relaxed in a field, so it only estimates the intrinsic coercive field. Real films switch by nuclei and moving walls, at lower fields. The free path holds no atoms, and its barrier depends on the cell's size. It was searched with PET-MAD, on which its way between the saddles rests. The other methods have only the saddle that is highest in the main one.", "known_errors": ["The checks against measurements give mean differences, for r²SCAN+rVV10 unless another method is named. Our marks were set beforehand. A value's is in brackets, and changes between compositions or stresses have to be within 50% of their size, with 80% going the right way.", "The polarisation by the tetragonal route, against spontaneous ones inferred from Y-doped HfO2 films: 12% off on 3 values (mark 20%). This met our marks.", "That polarisation, against √3 times the remanent one of (111) HfO2 films with Ce, Y or Zr: 2.1 times as large on 5 values (mark 20%); the changes are 46% off; 2 of 2 go the right way. This missed our marks. A remanent value counts only the part of a film that is polar and switches.", "The steepest slope of a uniform reversal's energy against its polarisation, on the route where it's least, against the coercive fields along c of (111) HfO2 films with Ce, Y or Zr: 7.7 times as large on 5 values (mark 50%). This missed our marks. Films switch by nuclei and moving walls.", "Barriers have no measured values. Other dopants weren't checked, nor the effects of vacancies or strain.", "VASP's r²SCAN+rVV10 differs by 4% on 22 barriers (of 74 meV per formula unit on average).", "In undoped crystals, on 24 barriers (of 106 meV per formula unit on average), the differences from the RPA are 5% for r²SCAN+rVV10, 7% for r²SCAN, 5% for PBEsol, 9% for LDA and 12% for HSE06.", "The free path is searched twice, the second time harder, and the lower sound one is kept. ", "Our DFT code warns that the Berry phases' mesh is coarse, but 2×2×4 k-points changed 15 polarisations by 0.3% at most.", "Another quasi-random arrangement of the dopants changed 48 uniform barriers by 11% on average, and 37 meV per formula unit at most."], "starting_state": {"r²SCAN+rVV10": {"a_b_c_A": [5.292, 5.066, 5.135], "volume_per_cation_site_A3": 34.42, "by_element": {"Sr": {"coordination": 6.2, "bond_A": 2.455, "bader_charge_e": 1.6}, "Zr": {"coordination": 6.5, "bond_A": 2.139, "bader_charge_e": 2.68}, "O": {"coordination": 3.3, "bond_A": 2.142, "bader_charge_e": -1.35}}, "mean_anion_shifts_from_fluorite_A": {"tetragonal_along_a": 0.347, "polar_along_c": 0.275, "antipolar_along_c": 0.272}, "mean_stress_in_the_plane_GPa": -0.1}, "gap_eV": {"r²SCAN+rVV10": 3.94, "HSE06": 5.04}}, "uniform_reversal": {"by the tetragonal structure": {"motion": "The threefold oxygens go back through their fluorite sites, and the same layers end polar.", "no_band_to_a_reversed_state": "In r²SCAN+rVV10 the reversed state relaxed to a structure nearer to the tetragonal phase. It ended 0.38 Å rms from the pure tetragonal phase, with 4 atoms over 0.7 Å from its sites, and 23% of the way to the antipolar phase.", "r²SCAN+rVV10": {"tetragonal_minimum": "a distorted one, in which only 40% of the Hf and Zr that could have eight bonds keep them", "anions'_mean_travel_against_the_cations_A": 0.246, "effective_charge_of_an_anion_over_that_travel_e": -2.01, "images": {"charge_switched_uC_per_cm2": [0.0, 6.0, 13.8, 21.1, 28.7, 36.9, 44.5], "energy_meV_per_formula_unit": [0.0, 5.9, 17.3, 25.9, 19.7, 5.6, -2.1], "largest_force_left_eV_per_A": 0.04}}, "top": {"r²SCAN+rVV10": {"a_b_c_A": [5.241, 5.096, 5.131], "angles_deg": [89.7, 90.6, 90.3], "volume_per_cation_site_A3": 34.25, "by_element": {"Sr": {"coordination": 7.2, "bond_A": 2.482, "bader_charge_e": 1.6}, "Zr": {"coordination": 6.4, "bond_A": 2.136, "bader_charge_e": 2.68}, "O": {"coordination": 3.2, "bond_A": 2.14, "bader_charge_e": -1.35}}, "mean_anion_shifts_from_fluorite_A": {"tetragonal_along_a": 0.285, "polar_along_c": 0.15, "antipolar_along_c": 0.137}, "mean_stress_in_the_plane_GPa": -1.2}, "gap_eV": {"r²SCAN+rVV10": 4.21, "HSE06": 5.33}}}, "with the layers changing roles": {"motion": "The spacer layers turn polar as the polar ones turn into spacers. Halfway is the Pbcn structure, or the tetragonal one where the antipolar shift vanishes.", "no_band_to_a_reversed_state": "In r²SCAN+rVV10 the reversed state relaxed to a structure nearer to the tetragonal phase. It ended 0.38 Å rms from the pure tetragonal phase, with 4 atoms over 0.7 Å from its sites, and 23% of the way to the antipolar phase."}, "across the cation planes": {"motion": "The threefold oxygens go on through a plane of cations, by the Pbcm structure. That moves charge the opposite way to the other two routes.", "barrier_meV_per_formula_unit": {"r²SCAN+rVV10": 120.0, "r²SCAN": 128.5, "PBEsol": 122.0, "LDA": 123.2, "HSE06": 144.1}, "polarisation_uC_per_cm2": {"r²SCAN+rVV10": 62.3, "r²SCAN": 63.5, "PBEsol": 62.5, "LDA": 62.7}, "steepest_slope_as_a_field_there_and_back_MV_per_cm": {"r²SCAN+rVV10": [16.0, 14.9], "r²SCAN": [16.5, 15.5], "PBEsol": [16.4, 15.3], "LDA": [17.1, 15.8]}, "reversed_state's_energy_meV_per_formula_unit": {"r²SCAN+rVV10": 0.0, "r²SCAN": 0.1, "PBEsol": 0.1, "LDA": 0.0}, "r²SCAN+rVV10": {"polarisation_normal_to_the_film_uC_per_cm2": 36.1, "anions'_mean_travel_against_the_cations_A": 0.691, "effective_charge_of_an_anion_over_that_travel_e": -2.0, "images": {"charge_switched_uC_per_cm2": [0.0, 7.1, 16.9, 28.7, 43.1, 59.7, 78.8, 95.3, 107.7, 117.6, 124.6], "energy_meV_per_formula_unit": [0.0, 5.7, 31.2, 71.1, 106.0, 120.0, 104.3, 70.2, 32.7, 6.1, 0.0], "largest_force_left_eV_per_A": 0.04}}, "top": {"r²SCAN+rVV10": {"a_b_c_A": [5.328, 5.016, 5.092], "angles_deg": [91.0, 90.1, 90.1], "volume_per_cation_site_A3": 34.02, "by_element": {"Sr": {"coordination": 6.3, "bond_A": 2.486, "bader_charge_e": 1.6}, "Zr": {"coordination": 6.0, "bond_A": 2.126, "bader_charge_e": 2.67}, "O": {"coordination": 3.0, "bond_A": 2.12, "bader_charge_e": -1.34}}, "mean_anion_shifts_from_fluorite_A": {"tetragonal_along_a": 0.342, "polar_along_c": 0.602, "antipolar_along_c": 0.599}, "mean_stress_in_the_plane_GPa": 1.4}, "gap_eV": {"r²SCAN+rVV10": 3.79, "HSE06": 4.84}}}}, "lowest_free_path_found": {"search": "PET-MAD relaxed 2 paths, towards 1 reversed state. The one that was kept, by its r²SCAN+rVV10 top, began as the route across the cation planes, taken by single rows of oxygen. It has 6 high summits in PET-MAD, of which r²SCAN+rVV10 refined 1.", "barrier_meV_per_formula_unit": {"r²SCAN+rVV10": 23.4, "r²SCAN": 28.6, "PBEsol": 25.7, "LDA": 24.5, "HSE06": 34.6}, "PET-MAD": {"deepest_well_on_the_way_under_both_polar_states_meV_per_formula_unit": 17}, "r²SCAN+rVV10": {"barrier_eV_per_cell": 0.75, "barrier_over_the_lowest_uniform_one": 0.19, "rows_of_oxygen_at_the_top": {"under a fifth of the way": 2, "on their way": 2, "over four fifths of the way": 4}}, "top": {"r²SCAN+rVV10": {"a_b_c_A": [5.288, 5.041, 5.138], "angles_deg": [90.2, 90.0, 90.3], "volume_per_cation_site_A3": 34.24, "by_element": {"Sr": {"coordination": 6.1, "bond_A": 2.47, "bader_charge_e": 1.6}, "Zr": {"coordination": 6.5, "bond_A": 2.141, "bader_charge_e": 2.67}, "O": {"coordination": 3.2, "bond_A": 2.142, "bader_charge_e": -1.35}}, "mean_anion_shifts_from_fluorite_A": {"tetragonal_along_a": 0.335, "polar_along_c": 0.74, "antipolar_along_c": 0.737}, "mean_stress_in_the_plane_GPa": 1.6}, "gap_eV": {"r²SCAN+rVV10": 4.05, "HSE06": 5.16}}}, "changes": {"from": "ZrO2 with Sr on 6.25% of the cation sites and compensating vacancies on 3.12% of the O sites, stress-free", "the barrier to uniform reversal across the cation planes, in meV per formula unit": {"r²SCAN+rVV10": 2.1, "r²SCAN": 1.6, "PBEsol": 1.8, "LDA": 3.5, "HSE06": 1.2, "methods_agree_on_the_sign": "too close to tell"}, "the barrier on the lowest free path found, in meV per formula unit": {"r²SCAN+rVV10": 1.5, "r²SCAN": 1.4, "PBEsol": 1.3, "LDA": 1.6, "HSE06": 1.5, "methods_agree_on_the_sign": "too close to tell"}, "the polarisation that reverses across the cation planes, in μC/cm²": {"r²SCAN+rVV10": 0.0, "r²SCAN": 0.0, "PBEsol": 0.0, "LDA": 0.0, "methods_agree_on_the_sign": "too close to tell"}}, "r²SCAN+rVV10_structure_at_the_top_across_the_cation_planes": {"cell_A": [[10.656, -0.101, -0.085], [0.069, 10.032, -0.085], [0.069, -0.101, 10.183]], "fractional_positions": {"Sr": "0.0009 0.9922 0.9826; 0.2482 0.4902 0.2209", "Zr": "0.0160 0.0079 0.4824; 0.9822 0.2438 0.2470; 0.9815 0.2416 0.7305; 0.0147 0.5196 0.9671; 0.0217 0.5070 0.4697; 0.9949 0.7315 0.2328; 0.9856 0.7356 0.7127; 0.2350 0.0175 0.2298; 0.2296 0.0089 0.7310; 0.2543 0.2337 0.9744; 0.2653 0.2350 0.4929; 0.2340 0.5074 0.7257; 0.2677 0.7453 0.9705; 0.2678 0.7402 0.4801; 0.5128 0.0161 0.9770; 0.5206 0.0102 0.4743; 0.4952 0.2420 0.2324; 0.4888 0.2306 0.7219; 0.5089 0.5177 0.9906; 0.5125 0.5162 0.4749; 0.4842 0.7450 0.2384; 0.4824 0.7442 0.7351; 0.7412 0.0185 0.2170; 0.7364 0.0142 0.7302; 0.7653 0.2433 0.9749; 0.7677 0.2464 0.4800; 0.7384 0.5150 0.2297; 0.7282 0.5094 0.7255; 0.7536 0.7411 0.9785; 0.7615 0.7325 0.4877", "O": "0.1341 0.1759 0.1143; 0.1295 0.1527 0.3576; 0.1210 0.1459 0.6043; 0.1252 0.1551 0.8450; 0.0370 0.4298 0.2531; 0.1928 0.4173 0.4782; 0.0546 0.4268 0.7206; 0.1880 0.4226 0.9502; 0.1170 0.6642 0.0949; 0.1246 0.6585 0.3618; 0.1297 0.6425 0.6026; 0.1200 0.6611 0.8502; 0.0621 0.9208 0.2370; 0.1939 0.9246 0.4838; 0.0584 0.9194 0.7200; 0.2125 0.9303 0.9657; 0.3775 0.1050 0.1062; 0.3739 0.1088 0.3513; 0.3797 0.0953 0.6015; 0.3769 0.1140 0.8535; 0.4313 0.3360 0.4290; 0.3123 0.3243 0.6985; 0.4114 0.3472 0.0475; 0.3847 0.6311 0.0990; 0.3853 0.6129 0.3581; 0.3765 0.6008 0.6042; 0.3732 0.5930 0.8536; 0.3138 0.8395 0.2401; 0.4463 0.8302 0.4788; 0.3052 0.8239 0.7287; 0.4506 0.8311 0.9500; 0.6252 0.1557 0.1057; 0.6284 0.1497 0.3539; 0.6255 0.1500 0.6005; 0.6186 0.1544 0.8558; 0.5575 0.4339 0.2275; 0.6884 0.4279 0.4859; 0.5530 0.4168 0.7170; 0.6818 0.4229 0.9756; 0.6258 0.6562 0.1026; 0.6309 0.6531 0.3527; 0.6233 0.6532 0.6074; 0.6210 0.6462 0.8539; 0.5672 0.9253 0.2250; 0.6959 0.9176 0.4785; 0.5603 0.9258 0.7207; 0.6944 0.9339 0.9729; 0.8675 0.1321 0.1101; 0.8756 0.0911 0.3546; 0.8745 0.0988 0.6034; 0.8618 0.1155 0.8480; 0.7997 0.3320 0.2606; 0.9470 0.3200 0.4767; 0.8032 0.3294 0.7108; 0.9349 0.3402 0.9566; 0.8748 0.6004 0.1024; 0.8714 0.6146 0.3552; 0.8715 0.5953 0.6052; 0.8749 0.6139 0.8566; 0.8350 0.8444 0.1584; 0.9388 0.8240 0.5031; 0.8176 0.8353 0.7664"}}, "run_times": ["tighter r²SCAN+rVV10 relaxations of the phases in our DFT code, 5 runs (94 atoms): 46 to 59 s each on 8 vCPUs (AMD EPYC, AMD EPYC 9755).", "one route's r²SCAN+rVV10 relaxations and elastic bands in our DFT code, with starts and steps from PET-MAD, 3 runs (94 atoms): 538 to 1,125 s each on 8 vCPUs (AMD EPYC 9755).", "a search for paths with PET-MAD, and its r²SCAN+rVV10 saddles in our DFT code, 2 runs (94 atoms): 475 to 896 s each on 16 vCPUs (AMD EPYC 9755, Intel Xeon 6975P-C).", "r²SCAN+rVV10 single points in our DFT code, with a search for lower electronic states and Bader charges (94 atoms): 1,354 s on 8 vCPUs (AMD EPYC 9755).", "the phases, bands and saddle relaxed again in r²SCAN, in our DFT code, with steps from PET-MAD (94 atoms): 583 s on 8 vCPUs (AMD EPYC 9755).", "tighter r²SCAN relaxations of the phases in our DFT code (94 atoms): 206 s on 8 vCPUs (AMD EPYC 9755).", "r²SCAN single points in our DFT code, with a search for lower electronic states (94 atoms): 621 s on 8 vCPUs (AMD EPYC 9755).", "the phases, bands and saddle relaxed again in PBEsol, in our DFT code, with steps from PET-MAD (94 atoms): 472 s on 8 vCPUs (AMD EPYC 9755).", "tighter PBEsol relaxations of the phases in our DFT code (94 atoms): 158 s on 8 vCPUs (AMD EPYC 9755).", "PBEsol single points in our DFT code, with a search for lower electronic states (94 atoms): 112 s on 8 vCPUs (AMD EPYC 9755).", "the phases, bands and saddle relaxed again in LDA, in our DFT code, with steps from PET-MAD (94 atoms): 588 s on 8 vCPUs (AMD EPYC 9755).", "tighter LDA relaxations of the phases in our DFT code (94 atoms): 91 s on 8 vCPUs (AMD EPYC 9755).", "LDA single points in our DFT code, with a search for lower electronic states (94 atoms): 103 s on 8 vCPUs (AMD EPYC 9755).", "HSE06 single points in our DFT code, with a search for lower electronic states (94 atoms): 47 s on one H100.", "r²SCAN+rVV10 single points in our DFT code, with a search for lower electronic states and Berry phases (94 atoms): 1,080 s on 8 vCPUs (AMD EPYC 9755).", "r²SCAN single points in our DFT code, with a search for lower electronic states and Berry phases (94 atoms): 668 s on 8 vCPUs (AMD EPYC 9755).", "PBEsol single points in our DFT code, with a search for lower electronic states and Berry phases (94 atoms): 134 s on 8 vCPUs (AMD EPYC 9755).", "LDA single points in our DFT code, with a search for lower electronic states and Berry phases (94 atoms): 120 s on 8 vCPUs (AMD EPYC 9755)."]}